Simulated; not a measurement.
{"formula": "Hf3TiP4", "space_group": "P3m1", "property": "orbital make-up of the electronic states", "method": {"name": "r²SCAN, with Löwdin's projections of the states", "program": "our DFT code", "known_error": "In our tests on 61 crystals, our DFT code and VASP agreed within 0.05 eV on a centre and 1 point on a share nine times in ten, but another choice of orbitals often changes a share by 10 to 60% of itself, and typically moves a centre by 0.1 eV, or by 0.3 for an early metal's d and 0.7 for a metal's p."}, "notes": ["Our DFT code projects the states on free atoms' orbitals, made orthogonal by Löwdin's method, and our own script averages over energy, so counts and shares are approximate.", "A shell's centre is the mean energy of the middle 80% of its filled states, over all its element's atoms, and its marks are the means around their 10% and 90% points. Its count includes its share of the bonds, so a formally empty shell has one too.", "Energies are from the Fermi level, and states are counted down to −17 eV. A shell may have gaps between its marks, so its centre is a mean and needn't be a level. Weight in a distant band can pull a mark far out, and the centre too.", "Densities of states are of both spins, and are converged to about 5%, except beside narrow peaks and in dips. Those at the Fermi level are averaged over about 0.1 eV, so beside a steep edge they take in its tail.", "The rest of the states lies in shells that aren't named, such as most elements' outer s, or in no orbital, as between the atoms. Most metals' empty p shells aren't projected on, so their neighbours' counts and shares take in part of that weight.", "These states are calculated without spin–orbit coupling, which would split Hf 5d."], "values": {"filled_shells": {"Hf 5d": {"electrons_per_atom": 3.1, "centre_eV": null, "lower_mark_eV": null, "upper_mark_eV": -0.7}, "Ti 3d": {"electrons_per_atom": 3.0, "centre_eV": -2.69, "lower_mark_eV": -6.7, "upper_mark_eV": -0.4}, "P 3p": {"electrons_per_atom": 3.8, "centre_eV": -4.13, "lower_mark_eV": -6.1, "upper_mark_eV": -2.4}}, "states_at_the_fermi_level_per_eV_per_atom": 0.3, "mean_states_per_eV_per_atom_in_ranges_from_the_fermi_level": {"−1.5 to 0 eV": 0.32, "−0.3 to 0 eV": 0.26, "0 to 0.3 eV": 0.31, "0 to 1.5 eV": 0.61}, "shares_at_the_fermi_level_percent": {"Hf 5d": 53, "Ti 3d": 33, "P 3p": 8, "the rest": 6}, "states_at_the_fermi_level_per_eV_per_atom_of_its_element": {"Hf 5d": 0.43, "Ti 3d": 0.79, "P 3p": 0.048}}, "structure": {"cell": {"a": 3.63, "c": 12.176}, "sites": [["Hf", "1a", 0, 0, 0], ["Hf", "1a", 0, 0, 0.2725], ["Hf", "1b", "1/3", "2/3", 0.5126], ["Ti", "1b", "1/3", "2/3", 0.7748], ["P", "1a", 0, 0, 0.6477], ["P", "1b", "1/3", "2/3", 0.1364], ["P", "1c", "2/3", "1/3", 0.3923], ["P", "1c", "2/3", "1/3", 0.8797]], "relaxed_in": "r²SCAN", "starting_structure": "a calculated one from the Open Quantum Materials Database"}, "ground_state": {"method": "r²SCAN", "program": "our DFT code", "energy_above_hull_meV_per_atom": 5, "magnetic_order": "none"}, "notes_on_the_results": {"notes": ["Part of Hf 5d lies far down, among the s bands, which pull its lower mark down to −9.6 eV, and can pull its centre too, which comes out at −3.78 eV, so neither is given as a value.", "Within 1.5 eV of the Fermi level the density of states, per eV and atom and averaged over about 0.1 eV, is highest (0.99) at +1.35 eV. Within 1.5 eV of the Fermi level it is lowest (0.20) at the lower end of that range."]}, "run_times": {"this_property": ["Our DFT code, r²SCAN single point with density of states (8 atoms, 363 k-points, 2,646-point k-mesh for the density of states): 29 s on 16 vCPUs (AMD EPYC)."]}}